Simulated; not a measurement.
{"formula": "BaIrO3", "space_group": "Pm-3m", "property": "sound speeds, the Debye temperature, and rough estimates of the thermal conductivity", "method": {"name": "Christoffel's equation for sound, starting from the crystal as relaxed in optB88-vdW", "program": "VASP 6.6.1", "run_in": "optB88-vdW", "by_quantity": ["Debye temperature, longitudinal speed of sound, transverse speed of sound: optB88-vdW, from the elastic constants"], "in_general": "The elastic constants, from strained cells in the ground state's own method, give the speeds and the Debye temperature. Cahill's model gives the conductivity of a glass, and Slack's formula a rough one for the crystal, with no scattering calculated and the anharmonicity guessed from Poisson's ratio. In our test on 51 measured crystals, with r²SCAN's elastic constants, Slack's was typically off by a factor of 2.6, either way. The ground state's own program gives the stresses. Our own scripts fit the elastic constants to them, and apply the published formulas."}, "values": {"longitudinal_sound_speed_of_a_polycrystal_in_km/s": 5.25, "shear_sound_speed_of_a_polycrystal_in_km/s": 2.67, "Debye_mean_of_the_sound_speeds_in_km/s": 2.99, "highest_sound_speed_in_any_direction_in_km/s": 5.34, "lowest_sound_speed_in_any_direction_in_km/s": 2.48, "acoustic_impedance_of_a_polycrystal_in_MRayl": 49.4, "Debye_temperature_from_the_elastic_constants_in_K": 376, "least_lattice_thermal_conductivity_at_300_K_by_Cahill's_model_in_W/(m_K)": 0.93, "lattice_thermal_conductivity_at_300_K_by_Slack's_formula_in_W/(m_K)": null}, "structure": {"cell": {"a": 4.053}, "sites": [["Ba", "1a", 0, 0, 0], ["Ir", "1b", 0.5, 0.5, 0.5], ["O", "3c", 0, 0.5, 0.5]], "relaxed_in": "optB88-vdW", "starting_structure": "a calculated one from the Materials Project"}, "notes_on_the_results": {"notes": ["Sound, from the elastic constants by VASP's optB88-vdW: in a polycrystal 5.25 km/s lengthwise and 2.67 in shear, from a bulk modulus of 170 GPa, a shear modulus of 67.2 GPa and a density of 9.41 g/cm³. Its acoustic impedance is 49.4 MRayl.", "The three waves' speeds in km/s are 5.12, 2.81 and 2.81 along a. Over all directions they range from 2.48 to 5.34.", "Debye temperature: 376 K, from a mean speed of 2.99 km/s, which is over the single crystal's directions and weights the slowest waves most.", "Cahill's model gives 0.93 W/(m K) at 300 K for the conductivity that its lattice would have as a glass, which is roughly the least that it could have.", "In optB88-vdW it is a metal, whose electrons carry and scatter heat, so Slack's estimate is left out."]}, "run_times": {"this_calculation": ["The learned potential PET-OMat, finite-difference Hessian to precondition DFT's relaxation, 2 runs (5 atoms): 1 s each on 4 vCPUs (AMD EPYC).", "VASP, optB88-vdW relaxation in a fixed cell for the elastic constants, 2 runs (5 atoms, 17×17×17 k-mesh, 1 step): 4.5 to 5.0 min each on 16 vCPUs.", "Together these used 2.5 vCPU-hours."]}}